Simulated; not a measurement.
{"formula": "MnVSe4", "space_group": "P2/m", "property": "one free layer's structure and bands, and the energy to peel it off the crystal", "method": {"name": "r²SCAN+rVV10", "program": "dft", "known_error": "Layers with moments or a Hubbard U are all but untested against measurement, and in our tests of r²SCAN+rVV10 on others its exfoliation energies lay within the wide scatter of measurements for three crystals and 35% under the one measurement for a fourth, and of gapless layers only graphene has been compared, whose work function it put 0.3 eV too low."}, "notes": ["The layer's values leave out spin–orbit coupling.", "The free layer keeps the order of spins that it has within the crystal, and no other was tried.", "r²SCAN can give a metal moments that the real one lacks, so the layer's may be false, and so may the bands that it has with them.", "The shortest contact between the crystal's layers is Se–Se.", "The layer was relaxed with about 14 Å of vacuum between its images, keeping its symmetry, and wasn't tested for distortions or unstable vibrations. Its cell is converged to about 0.3% by its stress, with any steps made between relaxations in fixed cells.", "The space group and the ground state are the bulk crystal's, as are the sizes of the errors in the later notes, though their warnings about the method hold for the layer too.", "The remaining notes are on the crystal's structure and ground state.", "Without a U, r²SCAN+rVV10 can turn an insulating sulfide or selenide with moments into a metal, as r²SCAN did GaV₄S₈ in our tests, though most such metals had no gap in HSE06 either.", "r²SCAN+rVV10 can give a metal moments that are too large, or that the real one lacks, and can choose the wrong order."], "caution": "Some of these results are doubtful; see the notes after them.", "values": {"exfoliation_energy_meV_per_Å2": 22.4, "exfoliation_energy_meV_per_atom": 80, "exfoliation_energy_from_a_better_stacking_meV_per_Å2": 22.9, "layer_band_gap_eV": 0.0, "layer_states_at_fermi_level_per_eV_per_atom": 0.23, "layer_work_function_eV": 5.57, "layer_magnetic_order": "ferromagnetic", "layer_net_moment_μB_per_formula_unit": 4.18, "layer_thickness_between_outermost_nuclei_Å": 2.97, "layer_strain_when_freed_percent": {"least": -1.3, "greatest": -1.1}, "layer_spacing_in_the_crystal_Å": 5.83, "shortest_contact_between_layers_Å": 3.56}, "structure": {"free_layer": {"layer_group_in_its_standard_setting": "p2/m11", "cell": {"a": 3.42, "b": 6.095, "gamma": 90.0}, "columns": ["element", "x", "y", "height_Å", "moment_within_its_sphere_μB"], "atoms": [["Mn", 0.0, 0.0, 0.0, 3.25], ["V", 0.5, 0.5, 0.0, 1.4], ["Se", 0.0, 0.3283, -1.483, -0.17], ["Se", 0.5, 0.836, -1.468, -0.14], ["Se", 0.5, 0.164, 1.468, -0.14], ["Se", 0.0, 0.6717, 1.483, -0.17]], "relaxed_in": "r²SCAN+rVV10"}, "bulk_crystal": {"cell": {"a": 6.163, "b": 3.464, "c": 5.835, "beta": 89.46}, "sites": [["Mn", "1a", 0, 0, 0], ["V", "1e", 0.5, 0.5, 0], ["Se", "2m", 0.3321, 0, 0.7495], ["Se", "2n", 0.1632, 0.5, 0.2455]], "relaxed_in": "r²SCAN+rVV10", "starting_structure": "a calculated one from the Alexandria database"}}, "ground_state": {"method": "r²SCAN+rVV10", "program": "dft", "energy_above_hull_meV_per_atom": 8, "magnetic_order": "ferromagnetic", "kind_of_order_is_decided_in_this_method": false}, "notes_on_the_results": {"notes": ["By an estimate from runs of rigid layers, the crystal would gain 0.6 meV/Å² by sliding its layers to another stacking.", "The remaining notes are on the crystal's structure and ground state.", "The crystal's relaxation moved far from the starting structure.", "The magnetic order is undecided, since the lowest states are too close to rank with confidence."]}, "run_times": {"this_property": ["r²SCAN+rVV10 single point, 11 runs (6 atoms, spin-polarised): from 7 s (144 k-points, cell with vacuum) to 36 s (1,728 k-points) on 16 vCPUs (AMD EPYC), summing to 4.4 min.", "r²SCAN+rVV10 relaxation in a fixed cell, 4 runs (6 atoms, 144 k-points, spin-polarised, cell with vacuum, 4 steps): 9 to 26 s each on 16 vCPUs, summing to 57 s.", "r²SCAN+rVV10 single point with band energies (6 atoms, 144 k-points, bands at 182 k-points, spin-polarised, cell with vacuum): 28 s on 16 vCPUs (AMD EPYC).", "Together these used 93 vCPU-minutes."]}}